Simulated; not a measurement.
{"formula": "Cs2KNpF6", "space_group": "R-3m", "property": "band gap", "method": {"name": "HSE06, without phonons or spin–orbit coupling", "program": "dft", "known_error": "We have no test on such magnets, and in our tests on four magnetic dioxides of actinides HSE06 missed the measured gap by 0.3 eV on average."}, "notes": ["Spin–orbit coupling, which is left out, splits a partly filled f shell, and may change this gap markedly.", "Coordinates of k are in the reciprocal axes of the conventional cell.", "The remaining notes are on the crystal's structure and ground state.", "A partly filled 5f shell has several states in r²SCAN, and a calculation can end in one that is up to 0.1 eV per atom above the lowest, with another gap and another ranking of the magnetic orders. An order of the 5f electrons can distort a crystal far more here than it really does: in our tests it strained a cubic one by 3.5%.", "The ground state's moments on neptunium are the spins alone, without the orbital moments that spin–orbit coupling brings. The real moments on neptunium, and their order, may be quite different, or they may vanish.", "r²SCAN puts the filled 5f levels of neptunium too high and the empty ones too low, so the real gap may be much wider than r²SCAN's, as it was by 1.5 to 2 eV in our tests of three dioxides.", "r²SCAN can choose the wrong magnetic order, or give one to a crystal that really has none."], "caution": "The crystal's structure or ground state is in some doubt; see the notes after the results.", "structure": {"cell": {"a": 6.861, "c": 16.786}, "sites": [["Cs", "6c", 0, 0, 0.2385], ["K", "3a", 0, 0, 0], ["Np", "3b", 0, 0, 0.5], ["F", "18h", 0.1641, 0.8359, 0.5728]], "relaxed_in": "r²SCAN", "starting_structure": "a calculated one from the Alexandria database"}, "values": {"band_gap_eV": 2.52, "gap_type": "direct", "valence_top_at": "Γ", "conduction_bottom_at": "Γ", "least_direct_gap_eV": 2.52, "band_gap_with_spin_orbit_eV": null}, "ground_state": {"method": "r²SCAN", "program": "dft", "energy_above_hull_meV_per_atom": 24, "band_gap_eV": 1.27, "band_gap_with_spin_orbit_eV": 0.88, "magnetic_order": "ferromagnetic", "kind_of_order_is_decided_in_this_method": false}, "notes_on_the_results": {"notes": ["Both edges belong to the majority spin.", "The valence bands are as high at the zone-boundary point k = (0, 0.5, 1), to within 0.01 eV.", "HSE06 with spin–orbit coupling isn't set up here for magnets. The change that the coupling makes in r²SCAN would leave a gap of 2.13 eV, but what it does to this partly filled shell there needn't hold in HSE06.", "The remaining notes are on the crystal's structure and ground state.", "The crystal's relaxation began in space group Fm-3m with 10 atoms in the primitive cell, and didn't keep that symmetry.", "The magnetic order is undecided, since the lowest states are too close to rank with confidence.", "The gap depends on the order: in r²SCAN and on the same k-points, another state, with opposed spins and no net moment, has a gap that is 0.06 eV wider."]}, "run_times": {"this_property": ["HSE06 single point with band energies, 2 runs (10 atoms, 3×3×3 k-mesh, bands at 3 k-points, spin-polarised): 1.7 to 1.8 min each on 16 vCPUs (AMD EPYC).", "PBEsol+U single point, 2 runs (10 atoms, 16 k-points, spin-polarised): 8 to 9 s each on 4 vCPUs (Intel Xeon).", "PBEsol+U search for the lowest filling of the orbitals (10 atoms, 16 k-points, spin-polarised, light settings): 8 s on 4 vCPUs (Intel Xeon).", "Together these used 58 vCPU-minutes."]}}